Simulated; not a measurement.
{"material": "amorphous SiO₂/largely crystalline HfO₂ with an oxide layer of Eu", "family": "dipole layers between amorphous silica and largely crystalline hafnia", "design": {"dopant": "Eu", "codopant": null, "share": 50}, "added_cations_1e14_per_cm2": {"Eu": 7.26}, "method": "Learned potentials made this structure. NEP89 quenched the two films, and PET-MAD relaxed them, and then, with every mass set to 25 u, melted the middle of the stack at 5000 K, held it at 3200 K for 4.5 ps, cooled it to 1400 K in 9 ps and then to 100 K, and relaxed it. r²SCAN in VASP at 420 eV (PAW, Γ point, dipole correction) then relaxed it for up to 12 steps, towards 0.12 eV/Å. Atoms tagged 0 stayed where the potentials put them, and those tagged 2 moved as one body. A threshold shift is the vacuum step of a blank, which is the same stack with a layer of HfO₂, less this stack's. The learned potential is poor for open 4f shells, so it melted Y in place of Eu, and only the DFT relaxation tells the two apart. There Eu is trivalent, with its 4f electrons held in the core, so their levels are left out of the gap. Our DFT code has no PAW file of Eu, Gd or Yb with 4f in the core, so VASP calculated these cells. The undoped ones are our DFT code's.", "check_against_measurements": "This method missed its check: for six elements, differences between mean shifts were 0.32 V off, where 0.25 was allowed and predicting no change gives 0.44. That supports a large change's direction, and not its size. The other quantities are unchecked. No measured shift was compared for Eu.", "limits": "There is no silicon channel, gate metal or fixed charge, and the layer was put at the interface by hand. The potentials have no explicit long-range electrostatics. PET-MAD's energies favour large dipoles more than r²SCAN's do, so it probably exaggerates differences between layers. The slab's free faces can set its gap. The melt's height is fixed by an assumed volume for each oxide, which the added thickness mostly repeats.", "note": "This is one small glass. Its step scatters from glass to glass by 0.6 to 1.2 V, depending on the layer, so only the mean of many is a prediction. A state's shares are of its weight inside VASP's PAW spheres, and another division would give other shares.", "zero_of_the_shifts": "The blank only adds HfO₂ to HfO₂, which should shift nothing, yet its vacuum step lies 0.26 ± 0.05 V from that of the stack with no layer, for an unknown cause. So the zero of these shifts is unsure by about that much, and those from the blank were mostly more negative than the measured ones.", "threshold_shift_of_all_cells_V": {"mean": -0.406, "standard_error": 0.071, "cells": 128, "mean_from_the_stack_with_no_layer": -0.141}, "r2SCAN": {"vacuum_step_hafnia_less_silica_eV": 0.909, "slab_gap_eV": 2.812, "highest_filled_state_shares": {"O": 0.9, "Si": 0.0, "Hf": 0.09, "Eu": 0.01}, "lowest_empty_state_shares": {"O": 0.44, "Si": 0.24, "Hf": 0.0, "Eu": 0.32}, "threshold_shift_V": -1.825, "largest_force_left_eV_per_angstrom": 0.236, "dopants": {"Eu": {"effective_coordination_number": 5.03, "oxygen_bond_angstrom": 2.3, "share_of_its_oxygens_on_Si": 0.35, "share_of_its_oxygens_on_Hf": 0.74}}, "Si_O_Si_bridges": 43, "oxygens_on_one_Si": 10, "O_O_bonds": 0}, "structure_from_the_learned_potentials": {"cell_angstrom": [10.5, 10.5, 30.0], "elements": "O O O O O O O O O O Si O O Si O Si O Si Si Si O O Si O Si Si O O O O O O O O O Si Si Si Si O O O O Si Si Si Si O O O O O O Si O Si Si Si O Si Si O O O Si O O O O O O O O O Hf O O Hf O O O O Hf Hf O Hf Hf O O O O O O O Hf Hf Hf O O O Hf O O O O Hf O O O O O Hf Hf O O O O Hf O O O Hf Hf O O Hf Hf O O O Hf O Hf O O Hf Hf O Hf O Hf O O O Eu O Eu O Eu O O Eu O Eu Eu O O O O Eu O O O Eu", "tags": "11111101011001100110110011000111111010000000110010101101010001010100000021221212222211112112111112211221111222121222221121212211222221111121221111111111111111111111", "positions_angstrom": [[2.859, 6.452, 13.19], [5.341, 7.046, 13.05], [10.329, 7.776, 12.617], [0.573, 0.789, 10.731], [1.269, 3.504, 14.729], [9.01, 5.8, 13.924], [4.453, 9.65, 7.044], [2.604, 9.158, 11.702], [8.537, 1.467, 6.596], [9.938, 5.589, 11.386], [4.232, 5.914, 12.557], [7.376, 3.233, 5.283], [0.946, 4.693, 7.285], [0.742, 2.646, 13.448], [6.154, 0.163, 10.909], [6.876, 3.673, 9.206], [5.668, 2.308, 6.808], [5.325, 3.062, 13.623], [0.641, 2.451, 10.494], [7.638, 4.477, 6.324], [7.593, 4.659, 10.261], [6.98, 2.121, 9.625], [7.037, 1.801, 6.068], [3.736, 7.984, 9.104], [8.182, 2.236, 13.786], [10.056, 10.256, 9.891], [4.227, 7.091, 6.697], [0.634, 2.072, 6.876], [2.06, 8.692, 7.178], [8.755, 9.891, 10.787], [4.714, 4.487, 13.045], [4.074, 6.1, 10.898], [4.634, 1.879, 12.812], [9.771, 3.296, 10.217], [10.448, 5.649, 16.077], [10.15, 5.696, 7.308], [9.282, 6.584, 12.554], [1.544, 3.213, 7.614], [5.978, 0.838, 9.455], [6.539, 0.26, 5.691], [0.088, 8.867, 9.01], [5.784, 6.479, 8.673], [7.687, 3.846, 7.822], [4.573, 2.698, 7.934], [6.516, 7.75, 12.17], [4.874, 7.097, 9.851], [0.469, 8.68, 7.428], [9.09, 5.178, 6.183], [5.853, 8.008, 10.721], [5.279, 3.87, 8.848], [8.033, 0.956, 12.788], [10.352, 9.984, 6.652], [1.314, 2.926, 11.921], [7.512, 10.349, 11.783], [9.738, 0.863, 8.783], [8.904, 5.804, 15.53], [5.798, 6.813, 7.066], [9.217, 4.827, 10.145], [4.536, 1.378, 8.89], [9.944, 0.983, 7.182], [3.575, 8.362, 7.514], [7.805, 6.85, 11.952], [6.461, 5.6, 6.237], [8.175, 1.836, 15.35], [6.073, 9.755, 6.908], [5.117, 2.873, 15.237], [9.519, 5.755, 8.802], [6.605, 8.215, 6.756], [3.15, 3.108, 7.273], [6.627, 10.364, 8.323], [1.504, 2.949, 9.202], [10.481, 7.232, 6.911], [4.689, 1.374, 22.9], [8.575, 7.258, 16.203], [1.186, 8.095, 24.289], [1.184, 9.349, 22.706], [4.76, 0.527, 19.085], [6.435, 5.51, 23.189], [1.293, 1.155, 13.899], [1.189, 6.623, 22.902], [6.435, 4.135, 24.659], [8.183, 9.351, 22.706], [9.936, 5.512, 23.189], [4.688, 2.843, 24.291], [2.021, 8.132, 16.676], [1.111, 5.349, 20.219], [6.866, 0.719, 19.102], [2.871, 10.182, 21.108], [8.186, 6.626, 22.899], [7.126, 9.869, 17.707], [3.772, 8.21, 19.425], [1.189, 4.097, 22.709], [4.576, 4.018, 18.69], [2.895, 5.513, 21.007], [8.33, 2.884, 17.213], [0.981, 9.192, 20.624], [0.238, 1.676, 19.512], [2.938, 1.696, 24.717], [2.936, 4.136, 24.668], [8.403, 2.003, 19.477], [6.849, 7.797, 17.296], [9.931, 1.697, 24.716], [2.938, 6.947, 24.717], [5.981, 6.82, 15.712], [4.182, 9.889, 14.484], [1.798, 4.761, 16.338], [2.481, 3.047, 17.028], [6.436, 9.387, 24.665], [8.187, 1.378, 22.891], [4.686, 6.625, 22.898], [2.155, 2.193, 19.654], [9.934, 0.261, 23.19], [3.032, 9.262, 17.898], [6.435, 6.944, 24.716], [9.936, 6.946, 24.715], [4.692, 9.35, 22.704], [4.683, 4.098, 22.708], [2.936, 0.261, 23.189], [6.868, 5.405, 20.945], [9.619, 5.7, 20.972], [1.185, 1.373, 22.906], [4.738, 9.511, 20.659], [4.688, 8.095, 24.289], [6.43, 0.187, 20.995], [2.936, 9.388, 24.658], [8.186, 2.845, 24.285], [3.675, 2.287, 18.518], [10.431, 3.516, 20.233], [8.186, 4.103, 22.703], [6.441, 1.694, 24.714], [8.185, 8.095, 24.29], [9.935, 4.138, 24.661], [6.438, 0.258, 23.189], [3.496, 5.628, 16.011], [1.062, 7.345, 19.671], [8.435, 4.038, 20.42], [8.124, 7.4, 20.719], [6.157, 7.985, 20.627], [1.186, 2.846, 24.294], [4.84, 8.904, 16.896], [2.937, 5.508, 23.194], [9.931, 9.388, 24.662], [10.321, 0.407, 20.942], [9.717, 8.419, 21.025], [4.067, 7.685, 15.168], [8.454, 7.516, 18.751], [4.884, 6.014, 20.051], [9.639, 2.837, 13.368], [1.38, 1.451, 16.129], [6.951, 3.206, 13.37], [3.283, 0.674, 16.966], [0.017, 7.288, 17.705], [1.215, 10.089, 18.709], [5.494, 4.822, 16.664], [5.333, 0.478, 16.008], [1.239, 5.282, 18.228], [8.254, 4.412, 18.532], [10.204, 2.004, 17.464], [6.477, 2.099, 17.583], [3.164, 0.317, 12.85], [7.004, 9.155, 12.77], [7.946, 4.556, 15.989], [5.924, 6.348, 18.222], [1.665, 7.42, 11.589]]}, "structure_after_r2SCAN": {"cell_angstrom": [10.5, 10.5, 30.0], "elements": "O O O O O O O O O O Si O O Si O Si O Si Si Si O O Si O Si Si O O O O O O O O O Si Si Si Si O O O O Si Si Si Si O O O O O O Si O Si Si Si O Si Si O O O Si O O O O O O O O O Hf O O Hf O O O O Hf Hf O Hf Hf O O O O O O O Hf Hf Hf O O O Hf O O O O Hf O O O O O Hf Hf O O O O Hf O O O Hf Hf O O Hf Hf O O O Hf O Hf O O Hf Hf O Hf O Hf O O O Eu O Eu O Eu O O Eu O Eu Eu O O O O Eu O O O Eu", "tags": "11111101011001100110110011000111111010000000110010101101010001010100000021221212222211112112111112211221111222121222221121212211222221111121221111111111111111111111", "positions_angstrom": [[2.925, 6.578, 13.119], [5.449, 7.045, 12.99], [10.417, 7.888, 12.437], [0.567, 0.806, 10.73], [1.35, 3.61, 14.683], [9.106, 5.959, 13.846], [4.453, 9.65, 7.044], [2.751, 9.269, 11.543], [8.537, 1.467, 6.596], [9.98, 5.603, 11.352], [4.283, 5.97, 12.533], [7.376, 3.233, 5.283], [0.946, 4.693, 7.285], [0.774, 2.711, 13.472], [6.166, 0.164, 10.899], [6.876, 3.673, 9.206], [5.668, 2.308, 6.808], [5.379, 3.115, 13.486], [0.636, 2.466, 10.503], [7.638, 4.477, 6.324], [7.595, 4.662, 10.254], [6.987, 2.118, 9.598], [7.037, 1.801, 6.068], [3.736, 7.984, 9.104], [8.172, 2.297, 13.757], [10.06, 10.262, 9.9], [4.227, 7.091, 6.697], [0.634, 2.072, 6.876], [2.06, 8.692, 7.178], [8.749, 9.906, 10.764], [4.711, 4.542, 13.024], [4.132, 6.116, 10.868], [4.755, 1.997, 12.541], [9.762, 3.298, 10.207], [10.635, 5.854, 15.947], [10.15, 5.696, 7.308], [9.374, 6.688, 12.458], [1.544, 3.213, 7.614], [5.978, 0.838, 9.455], [6.539, 0.26, 5.691], [0.088, 8.867, 9.01], [5.784, 6.479, 8.673], [7.687, 3.846, 7.822], [4.573, 2.698, 7.934], [6.593, 7.792, 12.126], [4.908, 7.134, 9.851], [0.469, 8.68, 7.428], [9.09, 5.178, 6.183], [5.894, 8.059, 10.686], [5.279, 3.87, 8.848], [8.064, 1.039, 12.715], [10.352, 9.984, 6.652], [1.298, 2.97, 11.913], [7.532, 10.393, 11.773], [9.738, 0.863, 8.783], [9.07, 5.92, 15.46], [5.798, 6.813, 7.066], [9.222, 4.834, 10.154], [4.536, 1.378, 8.89], [9.944, 0.983, 7.182], [3.575, 8.362, 7.514], [7.906, 6.95, 11.825], [6.461, 5.6, 6.237], [7.981, 1.822, 15.295], [6.073, 9.755, 6.908], [5.154, 2.85, 15.074], [9.519, 5.755, 8.802], [6.605, 8.215, 6.756], [3.15, 3.108, 7.273], [6.627, 10.364, 8.323], [1.504, 2.949, 9.202], [10.481, 7.232, 6.911], [4.771, 1.447, 22.786], [8.665, 7.346, 16.14], [1.269, 8.168, 24.176], [1.266, 9.422, 22.592], [4.848, 0.602, 19.042], [6.518, 5.584, 23.075], [1.328, 1.218, 13.888], [1.271, 6.696, 22.788], [6.517, 4.209, 24.546], [8.265, 9.424, 22.593], [10.018, 5.585, 23.076], [4.771, 2.916, 24.177], [2.238, 8.34, 16.567], [1.173, 5.478, 20.148], [6.947, 0.824, 19.046], [2.96, 10.286, 20.999], [8.268, 6.699, 22.785], [7.264, 9.995, 17.658], [3.86, 8.32, 19.358], [1.272, 4.171, 22.596], [4.651, 4.111, 18.658], [2.94, 5.572, 20.933], [8.383, 2.973, 17.171], [1.089, 9.34, 20.503], [0.279, 1.836, 19.431], [3.02, 1.769, 24.603], [3.018, 4.21, 24.554], [8.479, 2.111, 19.383], [6.945, 7.889, 17.243], [10.014, 1.77, 24.603], [3.021, 7.02, 24.603], [6.11, 6.903, 15.64], [4.314, 10.016, 14.381], [1.891, 4.84, 16.299], [2.585, 3.132, 16.98], [6.518, 9.46, 24.551], [8.269, 1.452, 22.777], [4.769, 6.699, 22.784], [2.208, 2.242, 19.518], [10.016, 0.334, 23.076], [3.243, 9.426, 17.831], [6.517, 7.018, 24.602], [10.019, 7.02, 24.602], [4.775, 9.423, 22.591], [4.766, 4.172, 22.594], [3.018, 0.334, 23.076], [6.959, 5.513, 20.873], [9.677, 5.832, 20.867], [1.268, 1.447, 22.792], [4.837, 9.61, 20.581], [4.77, 8.168, 24.175], [6.529, 0.292, 20.916], [3.019, 9.461, 24.544], [8.269, 2.918, 24.172], [3.781, 2.376, 18.463], [10.479, 3.668, 20.1], [8.269, 4.176, 22.59], [6.523, 1.767, 24.6], [8.268, 8.169, 24.177], [10.017, 4.212, 24.547], [6.521, 0.332, 23.075], [3.576, 5.691, 15.933], [1.175, 7.448, 19.67], [8.49, 4.18, 20.347], [8.219, 7.548, 20.652], [6.267, 8.122, 20.534], [1.269, 2.92, 24.18], [5.014, 9.014, 16.846], [3.02, 5.582, 23.08], [10.014, 9.461, 24.548], [10.446, 0.553, 20.837], [9.77, 8.643, 20.776], [4.139, 7.805, 15.112], [8.491, 7.566, 18.672], [4.939, 6.113, 20.019], [9.664, 2.866, 13.455], [1.495, 1.422, 16.157], [7.007, 3.314, 13.266], [3.498, 0.809, 16.922], [0.16, 7.509, 17.65], [1.293, 10.139, 18.527], [5.587, 4.895, 16.619], [5.634, 0.63, 15.885], [1.313, 5.409, 18.157], [8.149, 4.479, 18.457], [10.25, 2.155, 17.373], [6.507, 2.213, 17.547], [3.242, 0.444, 12.776], [7.058, 9.191, 12.765], [8.208, 4.591, 15.886], [5.95, 6.484, 18.132], [1.789, 7.503, 11.413]]}, "run_times": ["melt and quench of 2 cells with the learned potential PET-MAD, 64 runs (164 atoms): 2,331 to 5,099 s each on 4 vCPUs (AMD EPYC, Intel Xeon).", "r²SCAN relaxation in VASP, 128 runs (164 atoms): 930 to 4,250 s each on 16 vCPUs (AMD EPYC, Intel Xeon).", "HSE06 single point in VASP, 4 runs (164 atoms): 1,273 to 1,551 s each on 16 vCPUs (AMD EPYC)."]}